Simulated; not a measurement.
{"formula": "Cs5RbZnFeO5", "space_group": "Cm", "property": "relaxed structure and formation energy", "method": {"name": "r²SCAN+U (U = 2.5 eV on Fe)", "program": "dft", "known_error": "On oxides and halides with a U in our tests, it missed measured formation enthalpies by 0.03 eV per atom and volumes by 1% on average. Its competing phases and elements may have used any of our builds. Put on one zero, their energies agreed within 0.13 meV per atom in nine of ten, but about one magnetic run in fifty ended in another state."}, "notes": ["A learned potential took the relaxation's first steps, and DFT finished it. No distortion of lower symmetry was looked for, except any that an order of spins or orbitals brings, so the crystal may be unstable against one.", "The hull is built from a list of measured and predicted phases of these elements, in the same method. Most of those were relaxed by a learned potential and then loosely by DFT, which in a few left the potential's cell as it was.", "The energies of the metals with a U, and of O₂, F₂ and Cl₂, each have a shift that is fitted to measured formation enthalpies.", "A label such as Cs1 counts that element's sites, in the structure's order.", "Our list of phases has no other structure of this formula, so none was compared.", "In our tests on oxides, the gap in r²SCAN with a U missed measured ones by 0.5 eV on average, and was about as often too wide as too narrow.", "r²SCAN+U can choose the wrong magnetic order, or give one to a crystal that really has none."], "caution": "Some of these results are doubtful; see the notes after them.", "structure": {"cell": {"a": 7.428, "b": 12.282, "c": 7.277, "beta": 97.98}, "sites": [["Cs", "2a", 0, 0, 0], ["Cs", "4b", 0.126, 0.2554, 0.3305], ["Cs", "4b", 0.1264, 0.2916, 0.8262], ["Rb", "2a", 0.2725, 0, 0.6505], ["Zn", "2a", 0.4272, 0, 0.1685], ["Fe", "2a", 0.8119, 0, 0.5235], ["O", "2a", 0.5615, 0, 0.4153], ["O", "4b", 0.3407, 0.131, 0.0526], ["O", "4b", 0.4336, 0.3709, 0.5993]], "relaxed_in": "r²SCAN+U (U = 2.5 eV on Fe)", "before_relaxation": {"source": "a calculated one from the Open Quantum Materials Database", "space_group": "Cm", "cell": {"a": 7.305, "b": 12.335, "c": 7.197, "beta": 94.74}, "sites": [["Cs", "2a", 0, 0, 0], ["Cs", "4b", 0.1411, 0.2584, 0.3136], ["Cs", "4b", 0.1414, 0.2902, 0.8104], ["Rb", "2a", 0.2915, 0, 0.6305], ["Zn", "2a", 0.4377, 0, 0.1457], ["Fe", "2a", 0.8351, 0, 0.5076], ["O", "2a", 0.5932, 0, 0.3779], ["O", "4b", 0.3443, 0.1322, 0.037], ["O", "4b", 0.4539, 0.3705, 0.5845]]}}, "values": {"formation_energy_eV_per_atom": -1.423, "energy_above_hull_meV_per_atom": 18, "band_gap_eV": 1.75, "gap_is_direct": false, "least_direct_gap_eV": 1.84, "density_g_per_cm3": 4.8, "volume_Å3_per_atom": 25.29, "magnetic_order": "ferromagnetic", "kind_of_order_is_decided_in_this_method": false, "net_moment_μB_per_formula_unit": 4.0, "dimensions_of_bonding": 3, "is_polar": true, "nearest_neighbours_Å": {"Fe–O": 1.87, "Zn–O": 1.89, "Cs–O": 2.85, "Rb–O": 2.93}, "neighbours": {"Cs1": "4 O (2 at 2.98 and 2 at 3.30 Å) and 1 Zn at 3.24 Å [CsO₄, all to one side, with angles of 58, 65, 83 and 113°]", "Cs2": "5 O at 3.01 to 3.14 Å", "Cs3": "4 O at 2.85 to 3.15 Å [CsO₄, with angles of 93 to 144°; 1 more O at 3.91 Å]", "Rb": "5 O (1 at 2.93, 2 at 2.95 and 2 at 3.32 Å)", "Zn": "3 O (2 at 1.89 and 1 at 1.93 Å) [ZnO₃ trigonal plane]", "Fe": "3 O (2 at 1.87 and 1 at 1.92 Å) [FeO₃ trigonal plane]", "O1": "1 Fe at 1.92 Å, 1 Zn at 1.93 Å (Fe–O–Zn 137°), 1 Rb at 2.93 Å and 2 Cs at 3.12 Å", "O2": "1 Zn at 1.89 Å, 5 Cs at 2.90 to 3.14 Å and 1 Rb at 3.32 Å", "O3": "1 Fe at 1.87 Å, 5 Cs at 2.85 to 3.30 Å and 1 Rb at 2.95 Å"}, "shortest_distances_of_other_pairs_Å": {"Rb–Fe": 3.42, "Cs–Rb": 3.46, "Cs–Fe": 3.52, "Zn–Fe": 3.58, "Cs–Cs": 3.63, "Rb–Zn": 3.78}, "lowest_mixture_of_other_formulas": [{"formula": "Cs4Rb2Fe2O5", "space_group": "C2/m", "share_of_atoms": 0.5, "formation_energy_eV_per_atom": -1.448, "structure_is_from": "the Materials Project"}, {"formula": "Cs4ZnO3", "space_group": "P2_1/c", "share_of_atoms": 0.308, "formation_energy_eV_per_atom": -1.398, "structure_is_from": "the Materials Project"}, {"formula": "Cs2ZnO2", "space_group": "P2_1/c", "share_of_atoms": 0.192, "formation_energy_eV_per_atom": -1.493, "structure_is_from": "the Materials Project"}], "energy_above_that_mixture_meV_per_atom": 18}, "notes_on_the_results": {"notes": ["Another state ties with parallel spins, which are shown by convention.", "Through its 3 O, Zn shares a corner with 1 Fe. Through its 3 O, Fe shares a corner with 1 Zn. That count leaves out Cs and Rb.", "The formation energy is relative to bcc Cs, bcc Rb, hcp Zn, Fe's fitted energy and O₂'s fitted energy.", "The magnetic order is undecided, since the lowest states are too close to rank with confidence. The spins lie 7.2 Å or more apart and hardly couple, so they would be paramagnetic at all but the lowest temperatures.", "The gap depends on the order: in r²SCAN+U and on the same k-points, another state, with opposed spins and no net moment, has a gap that is 0.13 eV wider.", "Occupations of the d shells' natural orbitals, out of 1 for each spin, with U = 2.5 eV on Fe: Fe, majority 1.00 × 2, 0.99 × 2, 0.95 and minority 0.81, 0.19, 0.17, 0.08, 0.06.", "The electrons with a U may settle in several states, and this is the lowest that a search found in this cell.", "The band gap is indirect, from a point near k = (0.5, 0.08, 0.3) to Γ. Both edges of the gap belong to the majority spin. The least direct gap within one spin lies at Γ. Here k is in the reciprocal axes of the conventional cell."]}, "run_times": {"relaxation_and_ground_state": ["The learned potential PET-OMat, first guess at the structure, which DFT may not use (13 atoms): 12 s on 4 vCPUs (AMD EPYC).", "r²SCAN+U single point, 12 runs: from 20 s (13 atoms, 16 k-points, light settings) to 55 s (13 atoms, 36 k-points, spin-polarised) on 4 vCPUs (Intel Xeon), summing to 8.1 min.", "r²SCAN+U single point, 5 runs (spin-polarised): from 12 s (13 atoms, 150 k-points) to 20 s (26 atoms, 75 k-points) on 16 vCPUs, summing to 81 s.", "r²SCAN+U search for the lowest filling of the orbitals, 2 runs (13 atoms, 8 k-points, spin-polarised, light settings): 25 to 31 s each on 4 vCPUs (Intel Xeon).", "r²SCAN+U relaxation (13 atoms, 36 k-points, spin-polarised, 6 steps): 16 s on 16 vCPUs (AMD EPYC).", "r²SCAN+U single point with band energies, 2 runs (13 atoms, 150 k-points, spin-polarised): 21 s (bands at 77 k-points) and 38 s (bands at 22 k-points) on 16 vCPUs.", "Together these used 78 vCPU-minutes."]}}